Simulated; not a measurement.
{"subject": "Diffusion of one Au adatom on Ag(111) under 1.5% of biaxial tension", "series": ["Adatoms on Ag(111) under 1.5% of biaxial tension, in which the adatom changes", "Au adatoms on Ag(111), under strain, in which the biaxial strain changes"], "substrate": "The cell has Ag₆₄ and one adatom, in 11.70 × 11.70 Å at 60°, and is 22.6 Å high. It was cut from the fcc crystal (a = 4.077 Å in r²SCAN+rVV10), with close-packed rows along x, and its lowest 32 atoms are held. The clean slab was relaxed in each semilocal method, also from one random shake, which found nothing lower by over 0.02 eV. No other reconstruction was tried, whatever the real face does.", "method": {"r²SCAN+rVV10": "Plane-wave PAW in the DFT code, with a cutoff of 450 eV (the middle of a smooth one), 3 × 3 k-points centred on Γ, Gaussian smearing of 0.15 eV extrapolated to zero, and a dipole correction. Sites and saddles were run without spin, unless a test of each found a lower magnetic state. Each site and saddle is converged to 0.03 eV/Å on DFT's own forces, and each saddle's DFT curvature along its path is negative or nearly zero, unless a doubt says otherwise. Forces had an SCF tolerance of 1e-6 eV an atom, which is looser than the default. Each energy had the default, and the program's search for lower electronic states.", "PBEsol": "Converged in the same way at its own lattice constant (-0.6%), with a cutoff of 420 eV. Its points began at r²SCAN+rVV10's, and it had no search of its own for other sites or paths.", "RPBE": "Converged in the same way at its own lattice constant (+3.3%), with a cutoff of 420 eV. Its points began at r²SCAN+rVV10's, and it had no search of its own for other sites or paths.", "search": "The learned potential PET-MAD-S v1.6.0, corrected to this case's 9 r²SCAN+rVV10 points, proposed the structures. From 6 unlike places it found 2 sites and traced 1 path between sites, and 4 exchanges with one surface atom, of which DFT followed the lowest if it came within about 0.6 eV of the hops. Every energy here is DFT's, but which sites a saddle joins, and the stability of each point in other directions, rest on that corrected potential. An exchange that DFT didn't follow can still end far below the adatom's lowest site.", "left_out": "The energies have no zero-point or thermal part, and no spin–orbit coupling. The cell is neutral, and the surface has no defects but those named."}, "known_errors": ["No measurement on a strained, capped, alloyed or partly covered metal was compared. Against 87 measured barriers on flat faces, mostly of metals, r²SCAN+rVV10's median error is 26% (0.08 eV), more often too high than too low, which misses our mark of 20%. Between cases that share an adatom or a substrate and differ by over 0.1 eV, it has the right order in 169 of 186 pairs, with a mean error of 47% of the mean difference. The measurements have errors too, and those of different laboratories sometimes differ severalfold. On the 67 that all three have, the median errors are 25% in r²SCAN+rVV10, 26% in PBEsol and 19% in RPBE.", "Against 26 measured adsorption energies of metal atoms, nearly all on metals, r²SCAN+rVV10's median error is 26% (0.53 eV; always guessing the measured median gives 15%), and it binds too strongly in 21. That misses our mark of 10%.", "A harder search from other starts, begun on another potential, was made for 24 random cases of this sort. It changed none of 31 barriers by over 0.03 eV, and 2 more had a value in only one of the searches. Rearranged structures are only met by chance, and it met one over 0.1 eV below the usual search's lowest in 1 of those cases. In one its lowest site was 1.6 eV (20%) higher.", "In 15 random cases on flat metals, two more layers with a finer k-mesh and more vacuum changed barriers by a mean of 0.01 eV (2% of their mean size) and at most 0.03 eV, and adsorption energies by a mean of 0.04 eV (1% or less of their mean size) and at most 0.14 eV. In 1 case the larger cell gave no barrier. In one more the two cells' lowest sites were unlike structures, 2.8 eV apart.", "In 11 random cases on flat metals, a wider cell changed barriers by a mean of 0.01 eV (3% of their mean size) and at most 0.07 eV, and adsorption energies by a mean of 0.04 eV (1% of their mean size) and at most 0.11 eV. In one more the two cells' lowest sites were unlike structures, 1.1 eV apart."], "meanings": "An adsorption energy is from the clean slab and the free atom, and is negative where the atom binds. A barrier for hopping is the highest saddle on the lowest route that was found from the adatom's lowest site to a copy of it, less that site's energy. A structure counts as rearranged, and not as a site, if an atom of the slab has left its place, or if the adatom lies over 2 Å below where it would touch the slab from above (by covalent radii).", "energies_eV": {"barrier for hopping, in the easiest direction": {"r²SCAN+rVV10": 0.086, "PBEsol": 0.095, "RPBE": 0.083}, "adsorption energy": {"r²SCAN+rVV10": -3.159, "PBEsol": -3.008, "RPBE": -2.18}}, "agreement_between_methods": ["The barrier for hopping spans 0.012 eV among these 3 methods, or 14% of their mean size.", "The adsorption energy spans 0.979 eV among these 3 methods, or 35% of their mean size.", "They agree on the sign of each energy that more than one of them gives."], "rates_per_second": {"about": "At 25, 100, 250 and 400 °C, for crossing one copy of that saddle from the site that its barrier counts from, by transition-state theory with no tunnelling or recrossing. Every method takes r²SCAN+rVV10's prefactors, which treat the adatom alone, on a held slab, as a quantum harmonic oscillator. The prefactors haven't been checked against measurements, and an error of 0.1 eV in a barrier changes a rate 49-fold at 25 °C and 5.6-fold at 400 °C.", "hopping, in the easiest direction": {"prefactor": "1.2e12, 1.2e12, 1.2e12, 1.2e12 (from vibrations of 1.6, 1.6 and 3.1 THz at the site, and 2.2 and 3.1 THz across the saddle)", "note": "The barrier is under 3 kT from 100 °C in r²SCAN+rVV10, PBEsol and RPBE. The motion is then no longer by separate hops, and the rate is only a scale.", "r²SCAN+rVV10": "4.3e10, 8.5e10, 1.8e11, 2.8e11", "PBEsol": "3.0e10, 6.4e10, 1.5e11, 2.4e11", "RPBE": "4.9e10, 9.3e10, 1.9e11, 2.9e11", "fastest_over_slowest": "1.6, 1.5, 1.3, 1.2"}}, "routes_in_r²SCAN+rVV10": {"barrier for hopping, in the easiest direction": "Routes of this height span the whole plane. On the corrected potential one of them has 2 moves, of 1.7 and 1.7 Å, and advances by (2.9, 0.0) Å."}, "sites_and_saddles_in_r²SCAN+rVV10": {"lowest site": {"place": "an fcc hollow (above no atom of the second layer)", "nearest_neighbours_A": "3 Ag at 2.69", "height_over_the_clean_slab's_outermost_atom_A": 2.03, "most_displaced_atom_of_the_slab": "Ag, by 0.08 Å", "adatom's_Bader_charge_e": -0.33, "adatom's_Hirshfeld_moment_muB": 0.0, "change_in_the_work_function_eV": 0.06, "atoms_around_the_adatom_A": "Au 0.00 0.00 0.00; Ag 1.53 -0.88 -2.03; Ag 0.00 1.77 -2.03; Ag -1.53 -0.88 -2.03; Ag 2.93 1.69 -2.02; Ag 0.00 -3.38 -2.02; Ag -2.93 1.69 -2.02"}, "saddle of the hop": {"energy_over_the_lowest_site_eV": 0.086, "place": "a bridge", "nearest_neighbours_A": "2 Ag at 2.63, 1 Ag at 3.05, 1 Ag at 3.11", "height_over_the_clean_slab's_outermost_atom_A": 2.0, "most_displaced_atom_of_the_slab": "Ag, by 0.18 Å", "adatom's_Bader_charge_e": -0.33, "adatom's_Hirshfeld_moment_muB": 0.0, "change_in_the_work_function_eV": 0.06, "adatom's_rough_share_of_the_motion_along_the_path": 0.93, "atoms_around_the_adatom_A": "Au 0.00 0.00 0.00; Ag 0.79 -1.43 -2.07; Ag -0.84 1.39 -2.07; Ag 2.08 1.20 -1.88; Ag -2.14 -1.24 -1.89; Ag 0.70 3.82 -2.00; Ag 3.67 -1.30 -2.00; Ag 0.69 0.40 -4.30; Ag -0.77 -3.86 -2.00; Ag -3.73 1.26 -2.00"}, "other site 1": {"energy_over_the_lowest_site_eV": 0.016, "place": "an hcp hollow (above an atom of the second layer)", "nearest_neighbours_A": "3 Ag at 2.69", "height_over_the_clean_slab's_outermost_atom_A": 2.05, "most_displaced_atom_of_the_slab": "Ag, by 0.07 Å", "adatom's_Bader_charge_e": -0.33, "adatom's_Hirshfeld_moment_muB": 0.0, "change_in_the_work_function_eV": 0.06, "atoms_around_the_adatom_A": "Au 0.00 0.00 0.00; Ag 0.00 -1.76 -2.04; Ag -1.52 0.88 -2.04; Ag 1.52 0.88 -2.04; Ag 2.93 -1.69 -2.04; Ag -2.93 -1.69 -2.04; Ag 0.00 3.39 -2.04"}}, "clean_surface": {"work_function_eV": {"r²SCAN+rVV10": 4.48, "PBEsol": 4.55, "RPBE": 4.19}, "top_layer's_d_band_centre_from_the_Fermi_level_eV": {"r²SCAN+rVV10": {"Ag": -4.4}}}, "free_atom": {"moment_muB": {"r²SCAN+rVV10": 1.0, "PBEsol": 1.0, "RPBE": 1.0}}, "run_times": ["r²SCAN+rVV10 relaxation of a bulk metal in the DFT code (1 atoms): 8 s on 8 vCPUs (AMD EPYC).", "r²SCAN+rVV10 relaxation of a clean slab (64 atoms): 350 s on 16 vCPUs (AMD EPYC).", "search for sites and paths on the learned potential PET-MAD-S v1.6.0 (65 atoms): 198 s on 8 vCPUs (Intel Xeon).", "r²SCAN+rVV10 single points that steer the search in the DFT code, 2 runs (65 atoms): 11 to 19 s each on one H100.", "search for sites and paths on the learned potential PET-MAD-S v1.6.0, corrected to the DFT points so far, 2 runs (65 atoms): 99 to 183 s each on 8 vCPUs (Intel Xeon).", "r²SCAN+rVV10 points that settle a minimum, and its search for lower states, in the DFT code, 2 runs (65 atoms): 37 to 42 s each on one H100.", "r²SCAN+rVV10 points that settle a saddle, and its search for lower states, in the DFT code (65 atoms): 48 s on one H100.", "r²SCAN+rVV10 single point of a clean slab, with the search for lower states, in the DFT code (64 atoms): 531 s on 16 vCPUs (Intel Xeon 6975P-C).", "r²SCAN+rVV10 states of a free atom in the DFT code (1 atoms): 21 s on 8 vCPUs (AMD EPYC).", "r²SCAN+rVV10 single points for the adatom's vibrations in the DFT code, 2 runs (65 atoms): 21 to 30 s each on one H100.", "PBEsol relaxation of a bulk metal in the DFT code (1 atoms): 8 s on 8 vCPUs (AMD EPYC).", "PBEsol relaxation of a clean slab, 2 runs (64 atoms): 33 to 220 s each on 16 vCPUs (AMD EPYC, AMD EPYC 9755).", "PBEsol single point of a clean slab, with the search for lower states, in the DFT code (64 atoms): 341 s on 16 vCPUs (AMD EPYC 9755).", "PBEsol states of a free atom in the DFT code (1 atoms): 10 s on 8 vCPUs (AMD EPYC).", "PBEsol points that settle a minimum, and its search for lower states, in the DFT code, 2 runs (65 atoms): 25 to 32 s each on one H100.", "PBEsol points that settle a saddle, and its search for lower states, in the DFT code (65 atoms): 34 s on one H100.", "RPBE relaxation of a bulk metal in the DFT code (1 atoms): 8 s on 8 vCPUs (AMD EPYC).", "RPBE relaxation of a clean slab, 2 runs (64 atoms): 32 to 329 s each on 16 vCPUs (AMD EPYC, Intel Xeon 6975P-C).", "RPBE single point of a clean slab, with the search for lower states, in the DFT code (64 atoms): 416 s on 16 vCPUs (Intel Xeon).", "RPBE states of a free atom in the DFT code (1 atoms): 9 s on 8 vCPUs (AMD EPYC).", "RPBE points that settle a minimum, and its search for lower states, in the DFT code, 2 runs (65 atoms): 27 to 28 s each on one H100.", "RPBE points that settle a saddle, and its search for lower states, in the DFT code (65 atoms): 28 s on one H100."]}